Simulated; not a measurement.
{"formula": "SrGe7P12", "space_group": "R-3", "property": "large polarons", "method": {"name": "r²SCAN, by Fröhlich's model and Feynman's solution of it, from the band masses, the Born charges and the vibrations at Γ", "program": "dft", "known_error": "In our tests on six simple semiconductors and halides, the electrons' coupling lay within 20% of the value that follows from measurements in five (listed by Devreese, arXiv:cond-mat/0004497) and was half of it in CuCl (whose measured phonon we took from memory), and holes, edges of d or f bands and compounds of Pb, Bi or Po weren't tested."}, "notes": ["Masses are in electron masses, at the polar phonons' energy from each band edge, and α is the Fröhlich coupling. The model leaves out short-range forces, which can trap a carrier whatever its α.", "Here k is in the reciprocal vectors of the cell that is given.", "The remaining notes are on the crystal's structure and ground state.", "The gap in r²SCAN is typically 20 to 30% too narrow, by our tests."], "caution": "Some of these results are doubtful; see the notes after them.", "values": {"electron_frohlich_coupling": null, "electron_polaron_binding_meV": null, "electron_polaron_mass_m_e": null, "hole_frohlich_coupling": null, "hole_polaron_binding_meV": null, "hole_polaron_mass_m_e": null, "mean_longitudinal_polar_phonon_meV": null}, "structure": {"cell": {"a": 12.709, "c": 9.214}, "sites": [["Sr", "3a", 0, 0, 0], ["Ge", "3b", 0, 0, 0.5], ["Ge", "18f", 0.0302, 0.429, 0.0465], ["P", "18f", 0.0046, 0.5696, 0.7033], ["P", "18f", 0.0664, 0.8949, 0.6853]], "relaxed_in": "r²SCAN", "starting_structure": "a guess, made by putting other elements into another crystal's structure, and relaxing or resizing it with learned potentials"}, "ground_state": {"method": "r²SCAN", "program": "dft", "energy_above_hull_meV_per_atom": 0, "magnetic_order": "none"}, "notes_on_the_results": {"notes": ["A polar vibration is so soft that the coupling depends on small errors in the forces. The lowest polar one lies at 19 cm⁻¹, and its kinetic energy is 90% Sr. Adding (2.5 meV)² to the square of each vibration's energy changes the coupling by more than our limit of 8%.", "ε∞ is 11.56 and ε₀ is too large to be sure of, and 1/ε∞ − 1/ε₀, as a mean over directions, is 0.0560. The longitudinal polar modes that screen most lie between 3 and 32 meV. One mean stands for them only roughly. Of all this, only ε∞ counts as a value.", "Electrons, at a point near k = (0.9, −0.38, 0.32): the conductivity mass is 0.59, and α uses ⟨√m⟩² = 0.63. Summed over the polar modes, α is 2.12, and with a mean phonon of 7 meV the length √(ħ/2mω) is 28.9 Å. The polaron is bound by 15.9 meV, and its mass is 0.92. By direction and band, the masses run from about 0.38 to 1.2 or more, so one mass stands for them only roughly. At 0.25 Å⁻¹ from this edge the band is still within 0.05 eV of it, where even the heaviest fitted mass would put it 0.19 eV away. So the band is flatter along that way than the model takes it to be, or has another valley there, and these carriers' values are rough. None of these numbers for the electrons counts as a value, since they rest on that soft vibration.", "Holes, at the zone-boundary point k = (0.5, 0, 0.5): the conductivity mass is 0.50, and α uses ⟨√m⟩² = 0.53. Summed over the polar modes, α is 1.93, and with a mean phonon of 7 meV the length √(ħ/2mω) is 31.3 Å. The polaron is bound by 14.5 meV, and its mass is 0.75. None of these numbers for the holes counts as a value, since they rest on that soft vibration.", "The lowest vibration at Γ, at 19 cm⁻¹, is too near zero to tell whether the crystal would distort.", "With so narrow a calculated gap, ε∞ and a light band's mass can be far off, and the polarons' values with them."]}, "run_times": {"this_property": ["r²SCAN DFPT Γ-point phonons, permittivity and Born charges with their ground state (20 atoms, 4×4×4 k-mesh, further k-points of its own for the field's response): 2.4 min on 16 vCPUs (Intel Xeon).", "r²SCAN DFPT Γ-point phonons with their ground state (20 atoms, 208 k-points): 4.3 min on 16 vCPUs (Intel Xeon).", "r²SCAN single point with band energies, 2 runs (20 atoms, 3×3×3 k-mesh): 18 s (bands at 393 k-points) and 30 s (bands at 189 k-points) on 16 vCPUs.", "r²SCAN single point with band energies (20 atoms, 3×3×3 k-mesh, bands at 1 k-point): 17 s on 4 vCPUs (Intel Xeon).", "Together these used 2.0 vCPU-hours."]}}